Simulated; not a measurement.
{"material": "amorphous Sn₀.₉Si₀.₁O₂ on InGaAs₂", "family": "amorphous insulators on silicon, germanium and other cubic channels", "design": {"channel": "InGaAs2", "host": "Sn", "guest": "Si", "share": 0.1, "nitrogen": 0}, "what": "one periodic stack of amorphous Sn₀.₉Si₀.₁O₂ and InGaAs₂(001), with two interfaces", "formula": "Ga24In24Sn45As40O112Si5", "method": "A stack is periodic, with two abrupt interfaces on InGaAs₂(001), and has no native oxide, interlayer, hydrogen or fixed charge. Both of the channel's faces end in Ga and In. The insulator has just enough extra anions to take the electrons of the faces' cut bonds. The channel is an unstrained, ordered cell of eight atoms, and not a random alloy. The insulator was melted and quenched between the faces by the learned potential PET-MAD, with every mass set to 25 u, under restraints that keep the channel whole, its back bonds free of anions, the anions apart and the film unpolarised. Then r²SCAN relaxed it for up to about eight steps at one k-point, with the channel's inner planes held, and lined up the two sides by the potentials at their atoms. The insulator's edges are medians over 6 cells of the glass alone, which PET-MAD quenched and r²SCAN relaxed. They are from PBE0 with 1/ε∞ of exact exchange, in one snapshot of PET-MAD's zero-point and 300 K vibrations. The channel's edges are HSE06's at r²SCAN's lattice, with the valence edge raised as spin–orbit coupling raises r²SCAN's. The code is our DFT code, but for the channel's lattice and spin–orbit shift and the glass's ε∞, which are VASP's.", "check_against_measurements": {"summary": "This method failed its check, against internal photoemission from one group on 12 channels and photoemission from seven groups on silicon. Between channels, a change in the insulator's conduction edge over the channel's valence edge was 0.68 eV off (root mean square), where 0.5 was allowed and predicting no change gives 0.70. A change of insulator was 0.69 eV off for electrons, against 0.64, and 0.87 for holes, against 0.92. Without silica, both were about twice as far off as predicting no change. Against internal photoemission, the conduction edges of insulators other than silica lay 0.5 eV too low on silicon, on average, and 0.5 eV too high on germanium. Barriers for holes were 0.7 eV too high on average, and Al₂O₃'s and HfO₂'s on silicon 0.9 to 2.3 eV too high. Nine of the alloy channels weren't compared, SiGe among them. The channel's gap, which the barrier for electrons subtracts, is unchecked, as are the density, the permittivity and the bonds.", "properties": {}}, "caveats": ["The potential feels no long-range field, and it sets where the ions near the interface end up, and so the interface's dipole. Melting eight pairs again in r²SCAN moved their mean barriers by up to 0.7 eV, and the standard errors leave that out.", "A stack has a gap if r²SCAN gives it over 0.3 eV at its one k-point. The others are averaged in, and the mean is unsound if they are the majority.", "By our own rule, a cell is partly crystallised if its cations' strongest Bragg peak is over half a perfect crystal's. Glassy ones have 0.15 to 0.4 of it, and some lie between.", "The hybrid's gaps of these glasses can miss those of real films by about 2 eV either way. Silica's is 9.9 eV against a measured 8.9 (Afanas'ev and Stesmans, 2000)."], "this_stack": {"electron_barrier_ev": null, "hole_barrier_ev": null, "r2scan_gap_at_one_k_point_ev": 0.018}, "mean_of_all_stacks": {"electron_barrier_ev": null, "hole_barrier_ev": null, "percent_with_a_gap": 10.0}, "partly_crystallised": false, "strongest_bragg_peak_of_the_cations": 0.192, "mean_atom_of_the_channel_faces": {"bonds_to_insulator_anions": 2.375, "bonds_to_insulator_cations": 0.125, "bonds_along_the_face": 0.0, "share_with_under_four_bonds": 0.0}, "largest_force_left_ev_angstrom": 0.061, "quench_ps": 13.8, "structure_from_learned_potential": {"lattice_angstrom": [[11.782, 0.0, 0.0], [0.0, 11.782, 0.0], [0.0, 0.0, 32.66]], "sites_fractional": [["Ga", 0.0241, 0.0286, 0.4506], ["In", 0.268, 0.2608, 0.4566], ["Ga", 0.0214, 0.4925, 0.4525], ["In", 0.2383, 0.7257, 0.4446], ["Ga", 0.5148, 0.0109, 0.4509], ["In", 0.7324, 0.2294, 0.438], ["Ga", 0.4748, 0.4314, 0.4669], ["In", 0.7445, 0.7411, 0.4591], ["As", 0.1238, 0.3668, 0.4043], ["As", 0.3864, 0.1272, 0.407], ["As", 0.1104, 0.8751, 0.4082], ["As", 0.4019, 0.6294, 0.4044], ["As", 0.6041, 0.3846, 0.4079], ["As", 0.8934, 0.1223, 0.4022], ["As", 0.624, 0.8739, 0.4081], ["As", 0.8859, 0.6215, 0.4122], ["Ga", 0.0058, 0.2546, 0.3597], ["In", 0.251, 0.0005, 0.3627], ["Ga", 0.9956, 0.7464, 0.3627], ["In", 0.257, 0.5057, 0.3636], ["Ga", 0.4968, 0.2508, 0.3614], ["In", 0.7499, 0.996, 0.3605], ["Ga", 0.5028, 0.7572, 0.3608], ["In", 0.7514, 0.5056, 0.3631], ["As", 0.1151, 0.125, 0.3156], ["As", 0.385, 0.375, 0.3156], ["As", 0.1151, 0.625, 0.3156], ["As", 0.385, 0.875, 0.3156], ["As", 0.6151, 0.125, 0.3156], ["As", 0.885, 0.375, 0.3156], ["As", 0.6151, 0.625, 0.3156], ["As", 0.885, 0.875, 0.3156], ["Ga", 0.0, 0.0, 0.2705], ["In", 0.25, 0.25, 0.2705], ["Ga", 0.0, 0.5, 0.2705], ["In", 0.25, 0.75, 0.2705], ["Ga", 0.5, 0.0, 0.2705], ["In", 0.75, 0.25, 0.2705], ["Ga", 0.5, 0.5, 0.2705], ["In", 0.75, 0.75, 0.2705], ["As", 0.1151, 0.375, 0.2255], ["As", 0.385, 0.125, 0.2255], ["As", 0.1151, 0.875, 0.2255], ["As", 0.385, 0.625, 0.2255], ["As", 0.6151, 0.375, 0.2255], ["As", 0.885, 0.125, 0.2255], ["As", 0.6151, 0.875, 0.2255], ["As", 0.885, 0.625, 0.2255], ["Ga", 0.0, 0.25, 0.1804], ["In", 0.25, 0.0, 0.1804], ["Ga", 0.0, 0.75, 0.1804], ["In", 0.25, 0.5, 0.1804], ["Ga", 0.5, 0.25, 0.1804], ["In", 0.75, 0.0, 0.1804], ["Ga", 0.5, 0.75, 0.1804], ["In", 0.75, 0.5, 0.1804], ["As", 0.1151, 0.125, 0.1353], ["As", 0.385, 0.375, 0.1353], ["As", 0.1151, 0.625, 0.1353], ["As", 0.385, 0.875, 0.1353], ["As", 0.6151, 0.125, 0.1353], ["As", 0.885, 0.375, 0.1353], ["As", 0.6151, 0.625, 0.1353], ["As", 0.885, 0.875, 0.1353], ["Ga", 0.9952, 0.0046, 0.0884], ["In", 0.2516, 0.2444, 0.0868], ["Ga", 0.0028, 0.501, 0.0936], ["In", 0.2526, 0.7464, 0.0901], ["Ga", 0.4965, 0.0061, 0.0895], ["In", 0.7478, 0.2467, 0.0872], ["Ga", 0.495, 0.5031, 0.0935], ["In", 0.7522, 0.7529, 0.087], ["As", 0.102, 0.3748, 0.0476], ["As", 0.3782, 0.1128, 0.0395], ["As", 0.1175, 0.8768, 0.0486], ["As", 0.3746, 0.6061, 0.0469], ["As", 0.6018, 0.3824, 0.0487], ["As", 0.8686, 0.1112, 0.0386], ["As", 0.607, 0.8809, 0.0442], ["As", 0.9076, 0.6309, 0.0487], ["Ga", 0.9541, 0.2795, 0.0061], ["In", 0.2434, 0.9634, 0.9916], ["Ga", 0.0246, 0.7513, 0.9986], ["In", 0.2194, 0.4967, 0.9967], ["Ga", 0.4984, 0.2493, 0.0021], ["In", 0.7037, 0.0079, 0.9866], ["Ga", 0.4804, 0.748, 0.0074], ["In", 0.7521, 0.51, 0.0151], ["O", 0.2341, 0.3426, 0.5147], ["O", 0.3379, 0.2824, 0.811], ["O", 0.6088, 0.6808, 0.4901], ["Sn", 0.4124, 0.9955, 0.5472], ["O", 0.6202, 0.1182, 0.4688], ["O", 0.1439, 0.6582, 0.9782], ["O", 0.1343, 0.1477, 0.8137], ["Sn", 0.8731, 0.9258, 0.5425], ["O", 0.9287, 0.402, 0.5784], ["Sn", 0.9426, 0.4517, 0.6376], ["O", 0.2531, 0.2712, 0.5888], ["O", 0.3105, 0.6958, 0.5057], ["O", 0.8124, 0.556, 0.5194], ["O", 0.3236, 0.5509, 0.9453], ["Sn", 0.7379, 0.9339, 0.8873], ["Sn", 0.4546, 0.151, 0.7984], ["O", 0.9343, 0.199, 0.7873], ["O", 0.8172, 0.0633, 0.847], ["Sn", 0.8584, 0.3753, 0.925], ["O", 0.5158, 0.1393, 0.5501], ["O", 0.6796, 0.4153, 0.9136], ["Sn", 0.6244, 0.5338, 0.8741], ["O", 0.94, 0.6176, 0.6149], ["Sn", 0.447, 0.4181, 0.8087], ["Sn", 0.4738, 0.7158, 0.52], ["O", 0.4144, 0.7748, 0.8143], ["O", 0.0506, 0.7063, 0.8893], ["O", 0.2508, 0.8142, 0.7525], ["Sn", 0.1767, 0.4188, 0.7296], ["O", 0.9634, 0.8502, 0.7723], ["O", 0.6976, 0.027, 0.6243], ["O", 0.7323, 0.6689, 0.9912], ["O", 0.6267, 0.7465, 0.7745], ["O", 0.748, 0.7862, 0.586], ["Sn", 0.2567, 0.5228, 0.5073], ["O", 0.8272, 0.6876, 0.7402], ["O", 0.3656, 0.1946, 0.6632], ["O", 0.987, 0.5375, 0.8383], ["Sn", 0.2968, 0.6549, 0.7649], ["Sn", 0.9356, 0.3805, 0.8102], ["O", 0.3539, 0.8177, 0.9825], ["O", 0.5573, 0.4799, 0.6535], ["Sn", 0.9661, 0.5916, 0.7298], ["Sn", 0.1415, 0.5978, 0.8551], ["O", 0.7639, 0.6009, 0.8383], ["O", 0.1426, 0.118, 0.4688], ["O", 0.0862, 0.3624, 0.6275], ["O", 0.8448, 0.7839, 0.5092], ["Sn", 0.701, 0.1889, 0.8264], ["Sn", 0.992, 0.0428, 0.6527], ["O", 0.7976, 0.4829, 0.6688], ["O", 0.6829, 0.0523, 0.9252], ["O", 0.9666, 0.8404, 0.9585], ["Sn", 0.9856, 0.1118, 0.8462], ["O", 0.4889, 0.3235, 0.7162], ["Sn", 0.6726, 0.1588, 0.5279], ["O", 0.6167, 0.8746, 0.8538], ["O", 0.5743, 0.183, 0.8672], ["O", 0.1009, 0.9051, 0.639], ["Sn", 0.8825, 0.8535, 0.7203], ["O", 0.1727, 0.0063, 0.7578], ["O", 0.2837, 0.4236, 0.6803], ["Sn", 0.039, 0.8837, 0.9051], ["Sn", 0.9898, 0.7762, 0.6332], ["O", 0.9678, 0.7984, 0.5727], ["O", 0.145, 0.1191, 0.6429], ["O", 0.8873, 0.8959, 0.6597], ["Sn", 0.1196, 0.8666, 0.7911], ["O", 0.2331, 0.347, 0.9584], ["Sn", 0.2255, 0.2772, 0.6489], ["Si", 0.7997, 0.1125, 0.6103], ["Sn", 0.8487, 0.6694, 0.5597], ["O", 0.5072, 0.6543, 0.877], ["O", 0.0674, 0.9393, 0.8438], ["O", 0.905, 0.0286, 0.5921], ["O", 0.1057, 0.3806, 0.7872], ["O", 0.6614, 0.6743, 0.6587], ["O", 0.7106, 0.8506, 0.9436], ["O", 0.5567, 0.2851, 0.796], ["O", 0.7307, 0.0002, 0.5298], ["O", 0.8722, 0.1643, 0.6488], ["O", 0.4598, 0.3703, 0.5858], ["Sn", 0.8351, 0.3877, 0.5269], ["O", 0.6097, 0.0649, 0.7948], ["Sn", 0.4546, 0.4814, 0.7021], ["O", 0.6119, 0.5641, 0.7281], ["O", 0.8755, 0.8324, 0.8795], ["O", 0.4728, 0.2989, 0.9467], ["O", 0.7804, 0.3367, 0.8281], ["O", 0.4966, 0.8442, 0.5622], ["O", 0.8036, 0.2391, 0.497], ["Sn", 0.5689, 0.4778, 0.5644], ["O", 0.4959, 0.8915, 0.7382], ["O", 0.9856, 0.4051, 0.4974], ["O", 0.464, 0.4232, 0.8719], ["Sn", 0.3465, 0.3916, 0.9156], ["O", 0.719, 0.6501, 0.9102], ["O", 0.413, 0.6537, 0.7151], ["O", 0.3916, 0.1336, 0.7396], ["O", 0.0359, 0.072, 0.9043], ["O", 0.1619, 0.1115, 0.9811], ["O", 0.0453, 0.202, 0.5527], ["O", 0.4413, 0.9269, 0.4914], ["O", 0.2531, 0.236, 0.8899], ["O", 0.352, 0.575, 0.8197], ["O", 0.2134, 0.4488, 0.8696], ["O", 0.458, 0.5215, 0.5153], ["O", 0.5395, 0.8471, 0.6588], ["Sn", 0.5449, 0.8887, 0.8003], ["O", 0.514, 0.6391, 0.5777], ["O", 0.393, 0.9934, 0.8017], ["Sn", 0.5936, 0.7678, 0.6071], ["Sn", 0.254, 0.988, 0.628], ["Sn", 0.7158, 0.5921, 0.7777], ["Si", 0.6824, 0.5366, 0.6484], ["Sn", 0.8826, 0.6504, 0.88], ["O", 0.0011, 0.9875, 0.5067], ["O", 0.6614, 0.3726, 0.5301], ["Sn", 0.3343, 0.9629, 0.7386], ["O", 0.8679, 0.4871, 0.7667], ["O", 0.019, 0.4628, 0.6953], ["O", 0.5711, 0.1313, 0.6926], ["O", 0.6293, 0.1806, 0.9828], ["O", 0.4062, 0.0165, 0.6072], ["Sn", 0.6306, 0.2285, 0.9222], ["O", 0.0119, 0.2902, 0.86], ["O", 0.1329, 0.5942, 0.4704], ["Sn", 0.1407, 0.0826, 0.53], ["O", 0.7128, 0.8871, 0.7144], ["O", 0.7548, 0.2077, 0.5794], ["O", 0.9217, 0.5257, 0.9191], ["Sn", 0.1377, 0.205, 0.9343], ["O", 0.0006, 0.2897, 0.951], ["O", 0.3098, 0.1251, 0.5228], ["O", 0.1661, 0.706, 0.8093], ["O", 0.144, 0.5827, 0.7436], ["O", 0.8342, 0.3738, 0.987], ["Si", 0.4542, 0.2003, 0.7001], ["O", 0.1962, 0.8745, 0.9315], ["O", 0.2866, 0.6961, 0.8798], ["Sn", 0.6254, 0.9862, 0.6755], ["O", 0.3238, 0.4604, 0.4534], ["Si", 0.4004, 0.6802, 0.8496], ["O", 0.1661, 0.5157, 0.5586], ["Sn", 0.1819, 0.2989, 0.8376], ["Sn", 0.5748, 0.7399, 0.7138], ["Sn", 0.1064, 0.3562, 0.5617], ["O", 0.9762, 0.0375, 0.7147], ["Sn", 0.2715, 0.7192, 0.9417], ["O", 0.1497, 0.2535, 0.7152], ["Si", 0.6729, 0.7187, 0.9509], ["O", 0.4435, 0.2905, 0.4889], ["O", 0.7073, 0.5312, 0.5985], ["Sn", 0.3859, 0.2664, 0.5472], ["O", 0.5885, 0.5131, 0.8119], ["O", 0.3471, 0.4705, 0.7556], ["Sn", 0.0672, 0.1418, 0.7523], ["O", 0.3133, 0.9418, 0.6809], ["O", 0.5377, 0.704, 0.9579], ["O", 0.2187, 0.9637, 0.5653], ["O", 0.7983, 0.23, 0.9083], ["O", 0.9983, 0.7282, 0.6932]]}, "structure_after_r2scan": {"lattice_angstrom": [[11.782, 0.0, 0.0], [0.0, 11.782, 0.0], [0.0, 0.0, 32.66]], "sites_fractional": [["Ga", 0.0262, 0.0291, 0.4507], ["In", 0.2681, 0.2598, 0.4542], ["Ga", 0.0261, 0.4898, 0.4531], ["In", 0.2338, 0.7286, 0.446], ["Ga", 0.5181, 0.0053, 0.4498], ["In", 0.7327, 0.2279, 0.4372], ["Ga", 0.4779, 0.4224, 0.4638], ["In", 0.7487, 0.7354, 0.4595], ["As", 0.1218, 0.3641, 0.4038], ["As", 0.3881, 0.1227, 0.407], ["As", 0.109, 0.8752, 0.408], ["As", 0.3947, 0.6359, 0.4034], ["As", 0.6061, 0.382, 0.406], ["As", 0.8944, 0.1211, 0.4024], ["As", 0.6265, 0.8668, 0.4084], ["As", 0.89, 0.6184, 0.4127], ["Ga", 0.0038, 0.2534, 0.3591], ["In", 0.2508, 0.9994, 0.3624], ["Ga", 0.9953, 0.7454, 0.3624], ["In", 0.2552, 0.5033, 0.3635], ["Ga", 0.4964, 0.2477, 0.3608], ["In", 0.7495, 0.9949, 0.3609], ["Ga", 0.5047, 0.7563, 0.3599], ["In", 0.7544, 0.5064, 0.3625], ["As", 0.1151, 0.125, 0.3156], ["As", 0.385, 0.375, 0.3156], ["As", 0.1151, 0.625, 0.3156], ["As", 0.385, 0.875, 0.3156], ["As", 0.6151, 0.125, 0.3156], ["As", 0.885, 0.375, 0.3156], ["As", 0.6151, 0.625, 0.3156], ["As", 0.885, 0.875, 0.3156], ["Ga", 0.0, 0.0, 0.2705], ["In", 0.25, 0.25, 0.2705], ["Ga", 0.0, 0.5, 0.2705], ["In", 0.25, 0.75, 0.2705], ["Ga", 0.5, 0.0, 0.2705], ["In", 0.75, 0.25, 0.2705], ["Ga", 0.5, 0.5, 0.2705], ["In", 0.75, 0.75, 0.2705], ["As", 0.1151, 0.375, 0.2255], ["As", 0.385, 0.125, 0.2255], ["As", 0.1151, 0.875, 0.2255], ["As", 0.385, 0.625, 0.2255], ["As", 0.6151, 0.375, 0.2255], ["As", 0.885, 0.125, 0.2255], ["As", 0.6151, 0.875, 0.2255], ["As", 0.885, 0.625, 0.2255], ["Ga", 0.0, 0.25, 0.1804], ["In", 0.25, 0.0, 0.1804], ["Ga", 0.0, 0.75, 0.1804], ["In", 0.25, 0.5, 0.1804], ["Ga", 0.5, 0.25, 0.1804], ["In", 0.75, 0.0, 0.1804], ["Ga", 0.5, 0.75, 0.1804], ["In", 0.75, 0.5, 0.1804], ["As", 0.1151, 0.125, 0.1353], ["As", 0.385, 0.375, 0.1353], ["As", 0.1151, 0.625, 0.1353], ["As", 0.385, 0.875, 0.1353], ["As", 0.6151, 0.125, 0.1353], ["As", 0.885, 0.375, 0.1353], ["As", 0.6151, 0.625, 0.1353], ["As", 0.885, 0.875, 0.1353], ["Ga", 0.9965, 0.0039, 0.0879], ["In", 0.2522, 0.2432, 0.0867], ["Ga", 0.0044, 0.499, 0.0935], ["In", 0.2512, 0.7474, 0.0903], ["Ga", 0.4984, 0.0039, 0.089], ["In", 0.7474, 0.2472, 0.0873], ["Ga", 0.4948, 0.5028, 0.0927], ["In", 0.7525, 0.7525, 0.088], ["As", 0.1022, 0.3725, 0.0465], ["As", 0.3811, 0.1126, 0.0389], ["As", 0.1182, 0.8763, 0.047], ["As", 0.3727, 0.6072, 0.0462], ["As", 0.604, 0.3845, 0.0471], ["As", 0.8681, 0.1111, 0.0378], ["As", 0.6094, 0.8785, 0.043], ["As", 0.9107, 0.6339, 0.0499], ["Ga", 0.9528, 0.2788, 0.0051], ["In", 0.2518, 0.961, 0.9912], ["Ga", 0.0222, 0.7501, 0.9975], ["In", 0.2196, 0.4978, 0.9965], ["Ga", 0.5008, 0.2506, 0.0013], ["In", 0.7062, 0.0096, 0.9859], ["Ga", 0.4832, 0.7441, 0.0065], ["In", 0.758, 0.5124, 0.0149], ["O", 0.2405, 0.3395, 0.5132], ["O", 0.3405, 0.2782, 0.8107], ["O", 0.6168, 0.6835, 0.4956], ["Sn", 0.4173, 0.998, 0.549], ["O", 0.6245, 0.1118, 0.4678], ["O", 0.1428, 0.6576, 0.9765], ["O", 0.1357, 0.1452, 0.8124], ["Sn", 0.8801, 0.9229, 0.5421], ["O", 0.9316, 0.3976, 0.5776], ["Sn", 0.9464, 0.4481, 0.6366], ["O", 0.2603, 0.2698, 0.5877], ["O", 0.3159, 0.6988, 0.5052], ["O", 0.8271, 0.5555, 0.5173], ["O", 0.324, 0.5499, 0.9438], ["Sn", 0.7379, 0.9302, 0.8868], ["Sn", 0.4597, 0.1479, 0.8], ["O", 0.9365, 0.1983, 0.7845], ["O", 0.8199, 0.0605, 0.845], ["Sn", 0.8563, 0.372, 0.9237], ["O", 0.5224, 0.1379, 0.5497], ["O", 0.6785, 0.4147, 0.9117], ["Sn", 0.6254, 0.5338, 0.8725], ["O", 0.9438, 0.6138, 0.6141], ["Sn", 0.4496, 0.4145, 0.8079], ["Sn", 0.4763, 0.7401, 0.517], ["O", 0.4186, 0.7679, 0.8117], ["O", 0.0505, 0.7044, 0.8874], ["O", 0.2547, 0.813, 0.7515], ["Sn", 0.1811, 0.4169, 0.7284], ["O", 0.9678, 0.8378, 0.7698], ["O", 0.7019, 0.0279, 0.6234], ["O", 0.7636, 0.6633, 0.984], ["O", 0.6328, 0.7447, 0.7724], ["O", 0.7525, 0.7824, 0.5847], ["Sn", 0.2697, 0.521, 0.5057], ["O", 0.8283, 0.6836, 0.7361], ["O", 0.3655, 0.1924, 0.6641], ["O", 0.9902, 0.5371, 0.8346], ["Sn", 0.303, 0.6546, 0.7643], ["Sn", 0.9381, 0.3786, 0.8082], ["O", 0.3633, 0.8161, 0.9781], ["O", 0.5568, 0.4764, 0.6515], ["Sn", 0.9738, 0.593, 0.7299], ["Sn", 0.1424, 0.5956, 0.8538], ["O", 0.7675, 0.5987, 0.8356], ["O", 0.1465, 0.1166, 0.4685], ["O", 0.0928, 0.3647, 0.6257], ["O", 0.8535, 0.7821, 0.5083], ["Sn", 0.705, 0.1869, 0.8256], ["Sn", 0.9943, 0.0392, 0.6515], ["O", 0.7955, 0.4711, 0.6638], ["O", 0.6822, 0.0513, 0.9233], ["O", 0.9664, 0.8405, 0.957], ["Sn", 0.9878, 0.1087, 0.845], ["O", 0.4947, 0.3208, 0.7152], ["Sn", 0.6782, 0.1525, 0.5266], ["O", 0.6185, 0.872, 0.8521], ["O", 0.5725, 0.1791, 0.8647], ["O", 0.1059, 0.903, 0.638], ["Sn", 0.8844, 0.8502, 0.7183], ["O", 0.174, 0.004, 0.7562], ["O", 0.2878, 0.422, 0.6792], ["Sn", 0.0404, 0.883, 0.9043], ["Sn", 0.9972, 0.7721, 0.6325], ["O", 0.9739, 0.7962, 0.5724], ["O", 0.1469, 0.1184, 0.6424], ["O", 0.8913, 0.8902, 0.6578], ["Sn", 0.122, 0.8634, 0.7899], ["O", 0.2308, 0.3475, 0.957], ["Sn", 0.2287, 0.2769, 0.6474], ["Si", 0.8042, 0.1131, 0.6094], ["Sn", 0.8548, 0.6679, 0.5586], ["O", 0.5071, 0.6525, 0.8765], ["O", 0.0666, 0.9363, 0.8418], ["O", 0.909, 0.0277, 0.5915], ["O", 0.1105, 0.3786, 0.7857], ["O", 0.6637, 0.6683, 0.6571], ["O", 0.7081, 0.849, 0.9423], ["O", 0.5598, 0.2832, 0.7943], ["O", 0.7374, 0.9956, 0.5289], ["O", 0.8776, 0.164, 0.6477], ["O", 0.4654, 0.3738, 0.582], ["Sn", 0.839, 0.3861, 0.5261], ["O", 0.6144, 0.0621, 0.7935], ["Sn", 0.4591, 0.4784, 0.7013], ["O", 0.6139, 0.5598, 0.7268], ["O", 0.8761, 0.831, 0.8778], ["O", 0.4715, 0.2962, 0.9451], ["O", 0.7809, 0.3361, 0.8245], ["O", 0.5067, 0.8525, 0.5638], ["O", 0.8056, 0.2374, 0.496], ["Sn", 0.5679, 0.4854, 0.5588], ["O", 0.4982, 0.8881, 0.7371], ["O", 0.993, 0.3988, 0.498], ["O", 0.4642, 0.4208, 0.8708], ["Sn", 0.3459, 0.3918, 0.9148], ["O", 0.7204, 0.6523, 0.9061], ["O", 0.4169, 0.6518, 0.7139], ["O", 0.3968, 0.1318, 0.7403], ["O", 0.037, 0.0695, 0.9028], ["O", 0.1663, 0.1062, 0.979], ["O", 0.0534, 0.2, 0.5528], ["O", 0.4474, 0.9185, 0.4928], ["O", 0.2527, 0.2341, 0.889], ["O", 0.3533, 0.5714, 0.8187], ["O", 0.2143, 0.4467, 0.8682], ["O", 0.4565, 0.5166, 0.5106], ["O", 0.5431, 0.8417, 0.6571], ["Sn", 0.5487, 0.8856, 0.7985], ["O", 0.5088, 0.6439, 0.5738], ["O", 0.3974, 0.9897, 0.8017], ["Sn", 0.5985, 0.7605, 0.6056], ["Sn", 0.2572, 0.9889, 0.6284], ["Sn", 0.719, 0.5884, 0.7757], ["Si", 0.6821, 0.5308, 0.6452], ["Sn", 0.8838, 0.649, 0.8779], ["O", 0.0081, 0.9852, 0.507], ["O", 0.6664, 0.3805, 0.5269], ["Sn", 0.3377, 0.962, 0.7386], ["O", 0.8715, 0.4856, 0.7646], ["O", 0.021, 0.4636, 0.6942], ["O", 0.5722, 0.1272, 0.6914], ["O", 0.63, 0.1807, 0.9809], ["O", 0.4097, 0.0216, 0.6086], ["Sn", 0.6273, 0.2264, 0.9204], ["O", 0.0123, 0.2876, 0.8576], ["O", 0.1401, 0.5897, 0.4703], ["Sn", 0.1471, 0.0806, 0.5296], ["O", 0.7152, 0.8859, 0.712], ["O", 0.7589, 0.2063, 0.5778], ["O", 0.9231, 0.5192, 0.9142], ["Sn", 0.1391, 0.2045, 0.9341], ["O", 0.9972, 0.2836, 0.9492], ["O", 0.3164, 0.121, 0.5224], ["O", 0.1686, 0.7031, 0.8078], ["O", 0.152, 0.5815, 0.7417], ["O", 0.8337, 0.3733, 0.9853], ["Si", 0.4568, 0.1976, 0.7003], ["O", 0.1972, 0.8719, 0.9297], ["O", 0.2874, 0.6952, 0.8782], ["Sn", 0.6248, 0.9833, 0.6732], ["O", 0.3269, 0.452, 0.4506], ["Si", 0.401, 0.6772, 0.8485], ["O", 0.1762, 0.5139, 0.5566], ["Sn", 0.1836, 0.2961, 0.8366], ["Sn", 0.5784, 0.7369, 0.7122], ["Sn", 0.1117, 0.3566, 0.5592], ["O", 0.9775, 0.0328, 0.7135], ["Sn", 0.271, 0.7176, 0.9406], ["O", 0.15, 0.2526, 0.7135], ["Si", 0.6829, 0.7143, 0.9496], ["O", 0.4491, 0.2829, 0.4868], ["O", 0.7032, 0.536, 0.595], ["Sn", 0.3912, 0.2665, 0.5449], ["O", 0.5895, 0.5121, 0.8106], ["O", 0.3526, 0.4663, 0.7545], ["Sn", 0.0693, 0.1399, 0.7507], ["O", 0.3178, 0.9401, 0.6807], ["O", 0.5526, 0.6871, 0.9609], ["O", 0.2261, 0.962, 0.5653], ["O", 0.7932, 0.2301, 0.9034], ["O", 0.0066, 0.7271, 0.6922]]}, "definitions": "The barrier for holes is the channel's valence edge less the insulator's, and that for electrons is the insulator's conduction edge less the channel's. By our own rule, the glass's valence edge passes over one filled level for every 20 anions, which in oxides usually puts it 0.2 to 0.7 eV under the highest, and with nitrogen can put it further. Its conduction edge passes over up to as many empty levels that are spread over fewer than ten atoms.", "notes_on_the_results": {"why_null": "Most of this design's stacks have no gap, so charge can cross their interfaces and pin the line-up. The mean barriers are left null, as are those of each stack with no gap."}, "run_times": ["r²SCAN and HSE06 on the channel's crystal in our DFT code (8 atoms): 279 s on 16 vCPUs (AMD EPYC).", "melt, quench and vibrations of the glass with PET-MAD, 6 runs (111 atoms): 1,186 to 2,713 s each on 4 vCPUs (AMD EPYC, Intel Xeon).", "r²SCAN relaxation of the glass in our DFT code, 6 runs (111 atoms): 157 to 743 s each on 16 vCPUs (AMD EPYC, Intel Xeon).", "levels of the glass in our DFT code, once with HSE06 and twice with dielectric-dependent PBE0, 6 runs (111 atoms): 330 to 728 s each on 16 vCPUs (AMD EPYC, Intel Xeon).", "melt and quench of the insulator on the channel with PET-MAD, 10 runs (250 atoms): 795 to 1,594 s each on 16 vCPUs (AMD EPYC, Intel Xeon).", "r²SCAN relaxation of the stack in our DFT code, 10 runs (250 atoms): 312 to 698 s each on 16 vCPUs (AMD EPYC, Intel Xeon)."]}